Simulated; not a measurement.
{"formula": "KFeIO6", "space_group": "P312", "property": "Bader charges", "method": {"name": "r²SCAN, with Bader's analysis of the density", "program": "our DFT code", "known_error": "In our tests on over 100 crystals, our DFT code's and VASP's mean charges of an element differed by 0.01 e in the median, and by about 0.3 e at most, in perchlorates, where our DFT code's match a calculation with all the electrons."}, "notes": ["A Bader charge is not an oxidation state: in a salt it's usually smaller, and in an alloy it also counts how the atoms share the space.", "Our own script averages the atoms' charges, and gives any maximum of the density on a bond between two like atoms of a non-metal or metalloid to those atoms.", "The values leave out spin–orbit coupling.", "The remaining notes are on the crystal's structure and ground state.", "r²SCAN can choose the wrong magnetic order, or give one to a crystal that really has none."], "caution": "Some of these results are doubtful; see the notes after them.", "structure": {"cell": {"a": 5.049, "c": 6.009}, "sites": [["K", "1a", 0, 0, 0], ["Fe", "1d", "1/3", "2/3", 0.5], ["I", "1f", "2/3", "1/3", 0.5], ["O", "6l", 0.3857, 0.0021, 0.6779]], "relaxed_in": "r²SCAN", "starting_structure": "a calculated one, made by putting other elements into a structure from the Materials Project or the Crystallography Open Database and relaxing it with the learned potential PET-OMat"}, "values": {"mean_charges_e": null}, "ground_state": {"method": "r²SCAN", "program": "our DFT code", "energy_above_hull_meV_per_atom": 20, "magnetic_order": "antiferromagnetic"}, "notes_on_the_results": {"notes": ["A run for this analysis departs from the ground state's: a moment differs by 1.41 μB. So one of the two isn't converged, or they are in different states. For that reason its figures, which follow, don't count as the crystal's values.", "Bader charges, in e, as each element's mean: K +0.91, Fe +1.81, I +3.56 and O −1.05.", "The atoms' regions have mean volumes, in Å³, of: K 20.6, Fe 7.0, I 8.8 and O 15.3. They leave out 3% of the cell, where the density is under 0.001 electrons per bohr³.", "The remaining notes are on the crystal's structure and ground state.", "The pattern of the opposed spins is in doubt, since the order that was lowest in rougher runs seems to lack a change of structure by which the ground state gained.", "In its magnetic order, a distortion strains the crystal by up to 1.0% and shifts atoms by up to 0.07 Å, which is averaged out in the structure that is given.", "The ground state's band edges weren't searched for again with spin–orbit coupling, so its gap with that may be too wide.", "Without a U, the gap in r²SCAN of a compound with moments on an open d shell can be several times too narrow."]}, "run_times": {"this_property": ["Our DFT code, r²SCAN single point with Bader charges (36 atoms, 360 k-points, spin-polarised): 15 min on 16 vCPUs (Intel Xeon)."]}}